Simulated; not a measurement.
{"material": "amorphous SiO₂/largely crystalline HfO₂ with an oxide layer of 50% Nd and 50% Sc", "family": "dipole layers between amorphous silica and largely crystalline hafnia", "design": {"dopant": "Sc", "codopant": "Nd", "share": 50}, "added_cations_1e14_per_cm2": {"Nd": 3.63, "Sc": 3.63}, "method": "Learned potentials made this structure. NEP89 quenched the two films, and PET-MAD relaxed them, and then, with every mass set to 25 u, melted the middle of the stack at 5000 K, held it at 3200 K for 4.5 ps, cooled it to 1400 K in 9 ps and then to 100 K, and relaxed it. r²SCAN in our DFT code at 500 eV (PAW, Γ point, dipole correction) then relaxed it for up to 12 steps, towards 0.12 eV/Å. Atoms tagged 0 stayed where the potentials put them, and those tagged 2 moved as one body. The undoped stacks' and crystalline oxides' values were calculated beforehand in our DFT code, with the same PAW files. A threshold shift is the vacuum step of a blank, which is the same stack with a layer of HfO₂, less this stack's. The learned potential is poor for open 4f shells, so it melted La in place of Nd, and only the DFT relaxation tells the two apart. There Nd is trivalent, with its 4f electrons held in the core, so their levels are left out of the gap.", "check_against_measurements": "This method missed its check: for six elements, differences between mean shifts were 0.32 V off, where 0.25 was allowed and predicting no change gives 0.44. That supports a large change's direction, and not its size. The other quantities are unchecked. No measured shift was compared for Nd. Measured with Sc alone, in other stacks: −0.05 V for a whole film of its oxide, with fixed charge taken out (Adachi et al., ECS Transactions 11(4), 157, 2007).", "limits": "There is no silicon channel, gate metal or fixed charge, and the layer was put at the interface by hand. The potentials have no explicit long-range electrostatics. PET-MAD's energies favour large dipoles more than r²SCAN's do, so it probably exaggerates differences between layers. The slab's free faces can set its gap. The melt's height is fixed by an assumed volume for each oxide, which the added thickness mostly repeats.", "note": "This is one small glass. Its step scatters from glass to glass by 0.6 to 1.2 V, depending on the layer, so only the mean of many is a prediction. A state's shares are as our DFT code divides it among the atoms, and another division would give other shares.", "caution": "Some of these results are doubtful; see the notes after them.", "zero_of_the_shifts": "The blank only adds HfO₂ to HfO₂, which should shift nothing, yet its vacuum step lies 0.26 ± 0.05 V from that of the stack with no layer, for an unknown cause. So the zero of these shifts is unsure by about that much, and those from the blank were mostly more negative than the measured ones.", "threshold_shift_of_all_cells_V": {"mean": -0.433, "standard_error": 0.063, "cells": 128, "mean_from_the_stack_with_no_layer": -0.168}, "r2SCAN": {"vacuum_step_hafnia_less_silica_eV": -0.602, "slab_gap_eV": 4.367, "highest_filled_state_shares": {"Si": 0.01, "O": 0.96, "Hf": 0.01, "Sc": 0.01, "Nd": 0.01}, "lowest_empty_state_shares": {"Si": 0.16, "O": 0.62, "Hf": 0.08, "Sc": 0.04, "Nd": 0.1}, "threshold_shift_V": -1.182, "largest_force_left_eV_per_angstrom": 0.075, "dopants": {"Nd": {"effective_coordination_number": 5.41, "oxygen_bond_angstrom": 2.413, "share_of_its_oxygens_on_Si": 0.32, "share_of_its_oxygens_on_Hf": 0.58}, "Sc": {"effective_coordination_number": 4.8, "oxygen_bond_angstrom": 2.075, "share_of_its_oxygens_on_Si": 0.47, "share_of_its_oxygens_on_Hf": 0.47}}, "Si_O_Si_bridges": 43, "oxygens_on_one_Si": 10, "O_O_bonds": 0}, "structure_from_the_learned_potentials": {"cell_angstrom": [10.5, 10.5, 29.0], "elements": "Si Si Si O O Si O Si O O O O O Si O Si O Si O O O Si O O Si O O O O O Si Si Si O Si Si O Si O O O O Si O Si O O O O O Si Si O O O Si Si O O O Si O O Si O O O O O O O O O O Hf O Hf Hf Hf O O Hf O O O O O O Hf Hf O Hf Hf O O Hf Hf O O Hf Hf Hf O O O Hf O Hf O Hf Hf O O O O O Hf O O Hf O O O O O O O O O O Hf O O O O O Hf O O Hf O O O Hf O O Sc O Sc Nd O Nd O O O Nd Sc O Sc O O O Nd O", "tags": "01111111100001010101110111110010001100111110011111000000000100001001011121112222112112211221212212122121211122121112112211112121121122212122222111111111111111111111", "positions_angstrom": [[6.223, 4.49, 6.504], [5.413, 4.614, 9.256], [8.559, 0.999, 12.017], [5.327, 4.511, 13.155], [8.366, 7.757, 12.543], [2.64, 5.306, 9.842], [1.21, 4.765, 9.294], [1.72, 10.393, 15.018], [9.224, 5.283, 12.019], [4.187, 0.811, 5.853], [7.568, 8.087, 5.955], [6.368, 3.982, 8.031], [7.666, 4.291, 5.756], [7.374, 0.816, 15.01], [9.73, 7.758, 7.436], [3.857, 0.837, 11.886], [4.166, 2.169, 8.047], [4.616, 3.919, 11.876], [9.373, 4.705, 7.69], [5.477, 3.598, 10.521], [1.82, 1.516, 14.871], [1.0, 10.292, 12.174], [4.89, 8.663, 6.308], [3.078, 9.579, 15.222], [9.07, 6.837, 11.463], [5.747, 6.058, 10.011], [8.177, 6.747, 10.096], [6.529, 8.861, 10.501], [3.679, 10.112, 8.146], [10.27, 10.38, 7.163], [7.188, 10.111, 9.518], [9.988, 9.17, 8.177], [6.169, 7.696, 6.764], [6.127, 0.39, 8.328], [6.721, 7.331, 9.835], [9.679, 3.749, 11.677], [9.416, 6.224, 5.406], [9.2, 7.764, 5.901], [9.66, 3.477, 10.058], [3.195, 4.659, 11.298], [4.87, 5.29, 16.421], [10.489, 7.344, 10.798], [1.275, 8.078, 10.141], [8.571, 9.499, 8.854], [10.389, 3.931, 8.702], [10.063, 0.376, 11.708], [7.621, 0.644, 10.716], [4.072, 2.409, 12.406], [2.43, 6.944, 9.932], [7.945, 0.381, 13.411], [9.216, 4.729, 6.06], [3.746, 9.859, 6.526], [6.428, 7.874, 8.387], [5.076, 3.48, 5.898], [2.205, 9.547, 5.986], [0.645, 10.102, 5.83], [0.906, 2.618, 6.161], [0.977, 9.071, 8.797], [0.717, 1.18, 5.358], [3.854, 4.91, 8.807], [3.995, 2.358, 6.427], [5.842, 6.102, 6.465], [2.51, 2.918, 6.035], [4.596, 0.791, 8.809], [4.276, 0.884, 10.345], [0.59, 2.769, 7.781], [10.373, 3.712, 5.484], [1.698, 9.157, 11.274], [10.183, 8.895, 5.135], [8.398, 10.49, 16.03], [4.566, 10.164, 12.622], [3.113, 3.832, 14.688], [9.764, 4.669, 22.043], [9.791, 0.761, 18.307], [7.963, 4.719, 18.643], [1.151, 4.382, 16.565], [1.015, 0.534, 22.336], [6.264, 8.442, 23.433], [2.76, 3.196, 23.435], [6.264, 9.916, 22.044], [3.011, 3.586, 18.464], [9.741, 2.158, 19.743], [6.263, 1.944, 21.85], [9.664, 3.592, 18.246], [4.533, 8.616, 19.778], [4.512, 1.899, 23.808], [1.014, 1.904, 23.808], [6.525, 0.843, 18.091], [6.382, 1.966, 19.739], [9.763, 3.198, 23.435], [2.765, 9.919, 22.049], [9.772, 7.414, 19.667], [6.26, 3.195, 23.435], [9.797, 6.046, 18.152], [1.014, 7.152, 23.809], [9.767, 8.447, 23.437], [6.536, 6.901, 16.446], [2.764, 1.946, 21.85], [8.177, 7.444, 15.446], [4.513, 0.532, 22.335], [4.511, 5.781, 22.328], [8.091, 10.076, 18.276], [6.267, 7.193, 21.846], [4.416, 6.011, 20.175], [8.009, 1.9, 23.806], [0.994, 10.005, 18.318], [0.85, 9.83, 13.719], [2.629, 1.984, 19.716], [8.014, 7.15, 23.802], [1.013, 5.786, 22.332], [6.245, 7.673, 19.776], [1.01, 4.346, 23.862], [8.11, 6.051, 20.197], [2.375, 1.054, 17.906], [2.646, 8.749, 17.873], [4.512, 4.341, 23.856], [0.954, 4.737, 18.553], [0.996, 6.067, 20.175], [9.77, 1.949, 21.851], [2.764, 8.445, 23.435], [2.716, 6.162, 18.139], [6.0, 3.658, 18.709], [0.537, 3.54, 12.505], [8.027, 0.715, 20.174], [8.012, 4.342, 23.857], [8.052, 8.632, 19.82], [9.766, 9.919, 22.048], [6.269, 6.211, 18.412], [8.019, 3.231, 20.067], [6.263, 4.666, 22.043], [2.796, 7.56, 19.662], [1.075, 0.702, 20.17], [4.515, 7.148, 23.802], [2.762, 7.196, 21.848], [9.774, 7.198, 21.849], [4.488, 1.209, 20.106], [8.012, 5.781, 22.33], [0.975, 8.581, 19.827], [2.76, 4.669, 22.046], [8.013, 0.531, 22.335], [4.516, 9.589, 23.86], [8.012, 9.591, 23.861], [1.016, 9.595, 23.865], [4.514, 4.97, 18.387], [0.994, 3.255, 19.959], [7.049, 2.382, 15.076], [5.279, 3.6, 15.1], [0.729, 10.054, 16.238], [2.566, 2.795, 16.386], [6.262, 8.785, 13.396], [8.636, 2.604, 12.203], [2.822, 7.173, 15.928], [0.517, 7.203, 15.464], [2.183, 0.952, 12.112], [5.194, 7.627, 15.174], [4.621, 10.391, 16.994], [2.152, 2.854, 13.337], [7.668, 5.087, 16.606], [9.696, 8.737, 15.78], [4.442, 2.203, 16.301], [6.04, 10.387, 15.074], [9.733, 8.717, 17.856], [9.684, 5.355, 15.578], [6.557, 8.611, 17.688]]}, "structure_after_r2SCAN": {"cell_angstrom": [10.5, 10.5, 29.0], "elements": "Si Si Si O O Si O Si O O O O O Si O Si O Si O O O Si O O Si O O O O O Si Si Si O Si Si O Si O O O O Si O Si O O O O O Si Si O O O Si Si O O O Si O O Si O O O O O O O O O O Hf O Hf Hf Hf O O Hf O O O O O O Hf Hf O Hf Hf O O Hf Hf O O Hf Hf Hf O O O Hf O Hf O Hf Hf O O O O O Hf O O Hf O O O O O O O O O O Hf O O O O O Hf O O Hf O O O Hf O O Sc O Sc Nd O Nd O O O Nd Sc O Sc O O O Nd O", "tags": "01111111100001010101110111110010001100111110011111000000000100001001011121112222112112211221212212122121211122121112112211112121121122212122222111111111111111111111", "positions_angstrom": [[6.223, 4.49, 6.504], [5.421, 4.632, 9.245], [8.537, 1.104, 11.889], [5.429, 4.611, 13.017], [8.363, 7.912, 12.42], [2.64, 5.304, 9.839], [1.218, 4.76, 9.279], [1.645, 10.683, 14.837], [9.105, 5.378, 12.02], [4.187, 0.811, 5.853], [7.568, 8.087, 5.955], [6.368, 3.982, 8.031], [7.666, 4.291, 5.756], [7.303, 1.015, 14.824], [9.73, 7.758, 7.436], [3.837, 0.885, 11.853], [4.166, 2.169, 8.047], [4.672, 3.914, 11.833], [9.373, 4.705, 7.69], [5.492, 3.583, 10.469], [1.8, 1.786, 14.64], [0.964, 10.446, 12.024], [4.89, 8.663, 6.308], [2.988, 9.855, 15.047], [9.049, 6.914, 11.412], [5.756, 6.065, 10.019], [8.186, 6.788, 10.032], [6.517, 8.891, 10.485], [3.679, 10.112, 8.146], [10.27, 10.38, 7.163], [7.182, 10.128, 9.485], [9.988, 9.17, 8.177], [6.169, 7.696, 6.764], [6.127, 0.39, 8.328], [6.716, 7.351, 9.838], [9.586, 3.86, 11.651], [9.416, 6.224, 5.406], [9.2, 7.764, 5.901], [9.608, 3.55, 10.039], [3.186, 4.594, 11.282], [4.768, 5.598, 16.17], [10.502, 7.321, 10.769], [1.277, 8.087, 10.144], [8.571, 9.499, 8.854], [10.389, 3.931, 8.702], [10.038, 0.521, 11.507], [7.584, 0.723, 10.62], [4.156, 2.422, 12.412], [2.437, 6.943, 9.966], [7.916, 0.469, 13.266], [9.216, 4.729, 6.06], [3.746, 9.859, 6.526], [6.428, 7.874, 8.387], [5.076, 3.48, 5.898], [2.205, 9.547, 5.986], [0.645, 10.102, 5.83], [0.906, 2.618, 6.161], [0.977, 9.071, 8.797], [0.717, 1.18, 5.358], [3.862, 4.936, 8.804], [3.995, 2.358, 6.427], [5.842, 6.102, 6.465], [2.51, 2.918, 6.035], [4.596, 0.791, 8.809], [4.307, 0.949, 10.329], [0.59, 2.769, 7.781], [10.373, 3.712, 5.484], [1.645, 9.209, 11.252], [10.183, 8.895, 5.135], [8.337, 10.739, 15.84], [4.455, 10.136, 12.53], [3.116, 4.078, 14.435], [9.683, 5.015, 21.736], [9.706, 1.059, 18.046], [7.86, 5.015, 18.337], [1.074, 4.683, 16.269], [0.934, 0.88, 22.03], [6.183, 8.788, 23.126], [2.679, 3.542, 23.129], [6.183, 10.262, 21.737], [2.929, 3.908, 18.18], [9.65, 2.483, 19.438], [6.183, 2.29, 21.544], [9.577, 3.908, 17.94], [4.447, 8.956, 19.494], [4.431, 2.245, 23.502], [0.933, 2.25, 23.502], [6.433, 1.127, 17.804], [6.288, 2.274, 19.426], [9.683, 3.544, 23.129], [2.684, 10.265, 21.743], [9.686, 7.724, 19.354], [6.18, 3.541, 23.128], [9.715, 6.351, 17.807], [0.933, 7.498, 23.502], [9.686, 8.793, 23.131], [6.446, 7.18, 16.171], [2.683, 2.292, 21.543], [8.082, 7.777, 15.209], [4.433, 0.878, 22.028], [4.431, 6.127, 22.022], [8.005, 10.373, 17.998], [6.186, 7.539, 21.54], [4.344, 6.362, 19.877], [7.929, 2.246, 23.5], [0.911, 10.325, 18.07], [0.744, 10.082, 13.579], [2.55, 2.308, 19.417], [7.934, 7.495, 23.495], [0.932, 6.132, 22.026], [6.149, 7.995, 19.471], [0.929, 4.692, 23.555], [8.052, 6.356, 19.882], [2.321, 1.354, 17.625], [2.586, 9.065, 17.602], [4.432, 4.686, 23.55], [0.878, 5.048, 18.256], [0.904, 6.384, 19.861], [9.689, 2.294, 21.545], [2.684, 8.791, 23.129], [2.633, 6.486, 17.845], [5.896, 3.957, 18.398], [0.458, 3.697, 12.438], [7.939, 1.044, 19.88], [7.931, 4.688, 23.551], [7.964, 8.94, 19.538], [9.685, 10.265, 21.742], [6.203, 6.502, 18.133], [7.922, 3.548, 19.752], [6.182, 5.012, 21.737], [2.717, 7.889, 19.375], [1.002, 1.034, 19.877], [4.434, 7.493, 23.495], [2.682, 7.542, 21.542], [9.694, 7.544, 21.543], [4.403, 1.534, 19.809], [7.932, 6.127, 22.024], [0.896, 8.896, 19.558], [2.68, 5.014, 21.74], [7.933, 0.877, 22.029], [4.435, 9.935, 23.554], [7.932, 9.937, 23.554], [0.935, 9.94, 23.559], [4.427, 5.294, 18.109], [0.906, 3.574, 19.65], [7.018, 2.58, 14.851], [5.328, 3.834, 14.97], [0.619, 10.392, 16.028], [2.527, 3.102, 16.123], [6.286, 8.985, 13.254], [8.557, 2.697, 12.138], [2.756, 7.52, 15.706], [0.487, 7.525, 15.196], [2.163, 1.086, 11.937], [5.108, 7.859, 14.875], [4.529, 10.682, 16.766], [2.175, 3.093, 13.1], [7.546, 5.347, 16.278], [9.652, 9.021, 15.501], [4.399, 2.462, 16.091], [5.963, 10.611, 14.883], [9.664, 9.007, 17.598], [9.652, 5.682, 15.388], [6.419, 8.905, 17.413]]}, "notes_on_the_results": {"known_limit": "Where our DFT code holds a lanthanide's 4f shell in the core, it uses pslibrary's PAW files with an added f projector. That projector was set by agreement with VASP, so a repeat in VASP isn't wholly independent. "}, "run_times": ["melt and quench of 2 cells with the learned potential PET-MAD, 64 runs (164 atoms): 2,202 to 6,378 s each on 4 vCPUs (AMD EPYC, Intel Xeon).", "r²SCAN relaxation in our DFT code, 128 runs (164 atoms): 132 to 704 s each on 16 vCPUs (AMD EPYC, Intel Xeon).", "HSE06 single point in our DFT code, 4 runs (164 atoms): 435 to 778 s each on 16 vCPUs (AMD EPYC)."]}